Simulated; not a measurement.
{"series": "Hhfac* (Hhfac is hexafluoroacetylacetone (enol), C5H2O2F6), on the clean faces of conductors", "what_changes": "the face", "about": "These values are gathered from the members' own records, and the series may have further members that aren't given here. A pair of members is compared in the methods that have both. The methods disagree on it if two put it in opposite orders, each by more than any stated margin, and it's otherwise too close to tell if one is within that margin. Signs are counted likewise. A percentage is null where the mean size is within the margin. Agreement between methods doesn't show that they're right.", "quantities": [{"quantity": "the energy of Hhfac(g) → Hhfac*, in eV", "methods_and_checks": ["Plane-wave PAW DFT. rev-vdW-DF2 made the structures and vibrations, from starts that learned potentials proposed, and r²SCAN+rVV10, optB88-vdW and RPBE are single points on those structures. optB88-vdW is close kin to rev-vdW-DF2, so their agreement shows little, and RPBE has no dispersion, so it binds large fragments too weakly. A star marks what is adsorbed. Each fragment is alone in its cell on a clean face, where a film that grows is crowded and rough. Energies are electronic, with no zero-point energy unless they say so. Against 9 binding energies of H, O and small molecules on Ru, Rh and Ir, derived from measurements, the mean absolute error was 0.33 eV (29% of the mean size) in rev-vdW-DF2, 0.49 (43%) in r²SCAN+rVV10, 0.33 (29%) in optB88-vdW and 0.29 (25%) in RPBE. In rev-vdW-DF2, all of them were too strong. RPBE's error is mostly that of NH₃ and two alkanes, which it binds too weakly or not at all. In rev-vdW-DF2, 7 differences between them of over 0.2 eV (0.61 on average) were 25% off, and 100% had the right sign. So rev-vdW-DF2 missed our pass mark (0.2 eV and 25%, with differences under 50% off and 85% right in sign). Trends between faces are barely tested. No measured case had a halogen, a precursor or a large ligand, or was on Mo or a compound."], "members": [{"member": "Cu(111)", "rev-vdW-DF2": -0.47, "r²SCAN+rVV10": -0.67, "optB88-vdW": -0.66, "RPBE": 0.35}, {"member": "Ir(100)", "rev-vdW-DF2": -2.43, "r²SCAN+rVV10": -3.06, "optB88-vdW": -2.43, "RPBE": -0.41}, {"member": "Ir(111)", "rev-vdW-DF2": -1.72, "r²SCAN+rVV10": -2.37, "optB88-vdW": -1.73, "RPBE": 0.38}, {"member": "Ir(211)", "rev-vdW-DF2": -2.42, "r²SCAN+rVV10": -3.05, "optB88-vdW": -2.45, "RPBE": -0.77}, {"member": "Rh(100)", "rev-vdW-DF2": -2.41, "r²SCAN+rVV10": -3.06, "optB88-vdW": -2.47, "RPBE": -0.42}, {"member": "Rh(111)", "rev-vdW-DF2": -1.9, "r²SCAN+rVV10": -2.55, "optB88-vdW": -1.96, "RPBE": 0.16}, {"member": "Rh(211)", "rev-vdW-DF2": -2.17, "r²SCAN+rVV10": -2.77, "optB88-vdW": -2.24, "RPBE": -0.41}, {"member": "Ru(0001)", "rev-vdW-DF2": -2.27, "r²SCAN+rVV10": -2.85, "optB88-vdW": -2.29, "RPBE": -0.12}, {"member": "η₂-CuAl(001)", "rev-vdW-DF2": -2.96, "r²SCAN+rVV10": -3.23, "optB88-vdW": -3.22, "RPBE": -1.49}, {"member": "θ-CuAl₂(001)", "rev-vdW-DF2": -3.0, "r²SCAN+rVV10": -3.26, "optB88-vdW": -3.28, "RPBE": -1.39}, {"member": "θ-CuAl₂(101)", "rev-vdW-DF2": -1.86, "r²SCAN+rVV10": -2.3, "optB88-vdW": -2.05, "RPBE": -0.43}], "agreement": {"margin": 0.05, "all methods but RPBE": {"on_each_member's_sign": {"agree": 11, "disagree": 0}, "on_each_pair's_order": {"agree": 48, "disagree": 2, "too_close_to_tell": 5}}, "all methods": {"on_each_member's_sign": {"agree": 8, "disagree": 3}, "on_each_pair's_order": {"agree": 41, "disagree": 5, "too_close_to_tell": 9}}, "r²SCAN+rVV10 against rev-vdW-DF2": {"on_each_member's_sign": {"agree": 11, "disagree": 0}, "on_each_pair's_order": {"agree": 49, "disagree": 1, "too_close_to_tell": 5}, "mean_difference": -0.505, "mean_absolute_difference_as_percent_of_the_mean_size": 23.5, "mean_absolute_difference_in_changes_between_members_as_percent_of_their_mean_size": 26.1}, "optB88-vdW against rev-vdW-DF2": {"on_each_member's_sign": {"agree": 11, "disagree": 0}, "on_each_pair's_order": {"agree": 49, "disagree": 0, "too_close_to_tell": 6}, "mean_difference": -0.106, "mean_absolute_difference_as_percent_of_the_mean_size": 5.0, "mean_absolute_difference_in_changes_between_members_as_percent_of_their_mean_size": 15.7}, "RPBE against rev-vdW-DF2": {"on_each_member's_sign": {"agree": 8, "disagree": 3}, "on_each_pair's_order": {"agree": 42, "disagree": 2, "too_close_to_tell": 11}, "mean_difference": 1.73, "mean_absolute_difference_as_percent_of_the_mean_size": 80.7, "mean_absolute_difference_in_changes_between_members_as_percent_of_their_mean_size": 59.5}}}]}